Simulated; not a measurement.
{"formula": "K2SrCdI6", "space_group": "R3", "property": "orbital make-up of the electronic states", "method": {"name": "r²SCAN+rVV10, with Löwdin's projections of the states", "program": "our DFT code", "known_error": "In our tests on 61 crystals, our DFT code and VASP agreed within 0.05 eV on a centre and 1 point on a share nine times in ten, but another choice of orbitals often changes a share by 10 to 60% of itself, and typically moves a centre by 0.1 eV, or by 0.3 for an early metal's d and 0.7 for a metal's p."}, "notes": ["Our DFT code projects the states on free atoms' orbitals, made orthogonal by Löwdin's method, and our own script averages over energy, so counts and shares are approximate.", "A shell's centre is the mean energy of the middle 80% of its filled states, over all its element's atoms, and its marks are the means around their 10% and 90% points. Its count includes its share of the bonds, so a formally empty shell has one too.", "In our tests against measurement (in arXiv:1505.05245 and arXiv:2007.11150), r²SCAN put the d states of Zn and Cd 1.6 to 3.2 eV too high.", "Energies are from the valence-band top, and states are counted down to −17 eV. A shell may have gaps between its marks, so its centre is a mean and needn't be a level. Weight in a distant band can pull a mark far out, and the centre too.", "The shares of the highest filled and the lowest empty state are means over any states that are degenerate with them. Those within 0.3 eV can differ, since a flatter band nearby can outweigh that state.", "The empty d shell of Sr is projected on for the shares, and not for the counts.", "The d shell of Sr is wide enough to take in part of the neighbours' states, so its weight in the filled states can be too high.", "These states are calculated without spin–orbit coupling, which would split I 5p.", "The remaining notes are on the crystal's structure and ground state.", "The gap of a halide in r²SCAN+rVV10 is typically 25 to 35% too narrow, by our tests.", "With spin–orbit coupling a gap in r²SCAN+rVV10 is usually too narrow, so it needn't be nearer the real one than the gap without."], "caution": "Some of these results are doubtful; see the notes after them.", "structure": {"cell": {"a": 8.412, "c": 21.031}, "sites": [["K", "3a", 0, 0, 0], ["K", "3a", 0, 0, 0.4979], ["Sr", "3a", 0, 0, 0.2117], ["Cd", "3a", 0, 0, 0.7104], ["I", "9b", 0.0093, 0.4013, 0.4528], ["I", "9b", 0.0728, 0.7147, 0.291]], "relaxed_in": "r²SCAN+rVV10", "starting_structure": "a calculated one from the Alexandria database"}, "values": {"filled_shells": {"K 3p": {"electrons_per_atom": 6.0, "centre_eV": -12.52, "lower_mark_eV": -12.6, "upper_mark_eV": -12.5}, "Cd 4d": {"electrons_per_atom": 10.0, "centre_eV": -7.53, "lower_mark_eV": -7.6, "upper_mark_eV": -7.5}, "I 5p": {"electrons_per_atom": 5.7, "centre_eV": -0.9, "lower_mark_eV": -2.2, "upper_mark_eV": -0.2}}, "shares_within_0.3_eV_of_the_valence_band_top_percent": {"I 5p": 98, "Sr 4d": 1, "the rest": 1}, "shares_within_0.3_eV_of_the_conduction_band_bottom_percent": {"I 5p": 25, "Sr 4d": 10, "the rest": 65}, "shares_of_the_highest_filled_state_percent": {"I 5p": 98, "Cd 4d": 1, "the rest": 1}, "shares_of_the_lowest_empty_state_percent": {"I 5p": 20, "Sr 4d": 1, "the rest": 80}}, "ground_state": {"method": "r²SCAN+rVV10", "program": "our DFT code", "energy_above_hull_meV_per_atom": 55, "magnetic_order": "none"}, "notes_on_the_results": {"notes": ["The highest energy at which K 3p holds most of the states is −12.49 eV, and the next band begins 0.95 eV above that.", "The rest of the states lies in shells that aren't named, such as most elements' outer s, or in no orbital, as between the atoms. At the conduction-band bottom it is so large that the named shells are a poor description. Most metals' empty p shells aren't projected on, so their neighbours' counts and shares take in part of that weight."]}, "run_times": {"this_property": ["Our DFT code, r²SCAN+rVV10 single point with density of states, 2 runs (10 atoms, 4×4×4 k-mesh, 8×8×8 k-mesh for the density of states): 75 to 94 s each on 16 vCPUs (Intel Xeon).", "Of these, the runs added for the analysis of the shells (methods run: r²SCAN+rVV10) used 25 vCPU-minutes.", "Of these, the runs added for the analysis of the band edges (methods run: r²SCAN+rVV10) used 20 vCPU-minutes.", "A calculation may also rest on runs that weren't added for it."]}}